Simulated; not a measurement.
{"formula": "C20H12CuN2O4", "space_group": "C2/c", "property": "vacancy", "of": {"defect": "C vacancy", "charge": 0}, "method": {"name": "r²SCAN+rVV10 supercell, relaxed in a fixed cell", "program": "dft", "known_error": "In 25 pure metals the vacancy's energy was 0.3 eV from the measured one on average and up to 1.1 eV off, and five vacancies other than O's in compounds with a gap were 0.2 to 1.1 eV too low; no alloy or metallic compound was checked, and of magnetic compounds only two oxides, whose O vacancies were 0.3 and 0.9 eV too high."}, "notes": ["Only the neutral defect was calculated, though in a crystal with a gap a charged one may cost less.", "An element's sites are numbered in the order in which the structure lists them.", "The remaining notes are on the crystal's structure and ground state.", "r²SCAN binds monovalent Cu in oxides too weakly against divalent Cu and the metal, by about 0.1 eV for each Cu atom in our test against measurement. So it makes Cu₂O unstable against CuO and Cu, though the real one is stable.", "Without a U, the gap in r²SCAN+rVV10 of a compound with moments on an open d shell can be several times too narrow.", "r²SCAN+rVV10 can choose the wrong magnetic order, or give one to a crystal that really has none."], "caution": "Some of these results are doubtful; see the notes after them.", "values": {"formation_energy_with_its_atom_put_in_its_element_eV": null, "element_as": null, "change_of_net_moment_muB": null}, "structure": {"cell": {"a": 13.092, "b": 11.524, "c": 12.188, "beta": 111.05}, "sites": [["N", "8f", 0.0955, 0.2374, 0.2201], ["H", "8f", 0.0136, 0.3376, 0.6622], ["H", "8f", 0.0208, 0.3564, 0.4651], ["H", "8f", 0.1076, 0.1879, 0.7978], ["H", "8f", 0.157, 0.1935, 0.3954], ["H", "8f", 0.2249, 0.0646, 0.9586], ["H", "8f", 0.206, 0.4442, 0.6253], ["Cu", "4e", 0, 0.3568, 0.25], ["C", "8f", 0.0321, 0.2921, 0.0175], ["C", "8f", 0.0359, 0.2802, 0.907], ["C", "8f", 0.0991, 0.2222, 0.1105], ["C", "8f", 0.1049, 0.1967, 0.8853], ["C", "8f", 0.1621, 0.1775, 0.3098], ["C", "8f", 0.1706, 0.1274, 0.9741], ["C", "8f", 0.1707, 0.1386, 0.0896], ["C", "8f", 0.175, 0.4892, 0.3203], ["C", "8f", 0.2382, 0.0985, 0.2975], ["C", "8f", 0.2423, 0.0766, 0.188], ["O", "8f", 0.0928, 0.4774, 0.2242], ["O", "8f", 0.1881, 0.4336, 0.4114]], "relaxed_in": "r²SCAN+rVV10", "starting_structure": "a measured one from the Crystallography Open Database"}, "ground_state": {"method": "r²SCAN+rVV10", "program": "dft", "energy_above_hull_meV_per_atom": 228, "magnetic_order": "ferromagnetic", "kind_of_order_is_decided_in_this_method": false}, "notes_on_the_results": {"notes": ["Those differ slightly, which adds to the error of any difference between the runs, and can by itself fail a check.", "Its energy isn't settled. Of the 36 atoms over 5.0 Å away, it moves 6 by more than the 0.5 Å that is allowed. The largest such move is H's 0.90 Å, so the supercell may be too small for it, or the crystal unstable. In a supercell of 78 atoms that repeats every 8.7 Å, the calculation gave 0.07 eV for the vacancy on C9, against graphite (space group P6_3/mmc). A lone vacancy's energy in this crystal may be very different, so nothing here counts as a value. A learned potential (PET-OMat) gave DFT its first guess.", "The remaining notes are on the crystal's structure and ground state.", "The crystal's relaxation moved far from the starting structure.", "Its cell's c ends 8% shorter than in the measured structure from which it began. The calculation leaves out thermal and zero-point expansion.", "The magnetic order is undecided, since the lowest states are too close to rank with confidence."]}, "run_times": {"this_property": ["The learned potential PET-OMat, relaxations of a supercell with a vacancy (77 atoms, 10 defect positions): 8.4 min on 16 vCPUs (AMD EPYC).", "r²SCAN+rVV10 relaxation in a fixed cell, 7 runs (77 atoms, 9 k-points, spin-polarised): from 36 s (8 steps) to 3.2 min (30 steps) on 16 vCPUs (AMD EPYC), summing to 12 min.", "r²SCAN+rVV10 single point, 8 runs (spin-polarised): from 14 s (78 atoms, 9 k-points) to 31 s (77 atoms, 18 k-points) on 16 vCPUs, summing to 3.5 min.", "r²SCAN+rVV10 relaxation in a fixed cell, 2 runs (9 k-points, spin-polarised): 7.5 min (77 atoms, 9 steps) and 33 min (78 atoms, 40 steps) on 16 vCPUs (AMD EPYC).", "Together these used 17 vCPU-hours.", "Its runs, timed or not, include those on the perfect crystal, but not any shared ones behind its element's energy."]}}